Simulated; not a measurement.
{"formula": "MnSe", "space_group": "R-3m", "property": "band gap", "method": {"name": "HSE06, without phonons or spin–orbit coupling", "program": "dft", "known_error": "In our tests on eight chalcogenides of divalent manganese, HSE06 missed the measured gap by 0.3 eV on average, and was about 1 eV too narrow in the one oxide."}, "notes": ["Whether the gap is direct is judged in the zone of the magnetic cell, which is twice as large as the crystal's primitive cell and folds its bands.", "The remaining notes are on the crystal's structure and ground state.", "The competing phase MnSe in space group F-43m has its ions in tetrahedra, and isn't the usual form, which is rock salt.", "r²SCAN can choose the wrong magnetic order, or give one to a crystal that really has none."], "values": {"band_gap_eV": 2.14, "gap_type": "indirect", "least_direct_gap_eV": 2.81}, "measured": ["Measured on MnSe (NaCl type, Fm-3m): band gap 2.5 eV.", "Measured on MnSe (F-43m): band gap 3.4 eV (film)."], "structure": {"cell": {"a": 3.82, "c": 28.192}, "sites": [["Mn", "3a", 0, 0, 0], ["Mn", "6c", 0, 0, 0.1112], ["Se", "3b", 0, 0, 0.5], ["Se", "6c", 0, 0, 0.2778]], "relaxed_in": "r²SCAN", "starting_structure": "a calculated one from the Alexandria database"}, "ground_state": {"method": "r²SCAN", "program": "dft", "energy_above_hull_meV_per_atom": 23, "band_gap_eV": 1.21, "magnetic_order": "antiferromagnetic"}, "notes_on_the_results": {"notes": ["The remaining notes are on the crystal's structure and ground state.", "The crystal lies 23 meV per atom above another structure of this formula, a measured one (COD 1010117) in space group F-43m."]}, "run_times": {"this_property": ["HSE06 single point with band energies (12 atoms, 49 k-points, bands at 4 k-points, spin-polarised): 82 s on 16 vCPUs (Intel Xeon)."]}}